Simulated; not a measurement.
{"formula": "Sr2Ni4Sn3Ge", "space_group": "P-4m2", "property": "plasma frequency and Fermi velocity", "method": {"name": "r²SCAN", "program": "The DFT code and BoltzTraP2 26.3.1", "known_error": "In our tests on 28 metals, its plasma frequencies missed the measured ones by 13% in the median and were mostly too high, most of all in the magnets Fe and FeSn, at 1.7 and 2.6 times the measured."}, "notes": ["BoltzTraP2 interpolated the bands from 252 irreducible k-points. The sums over the Fermi surface are at 300 K, without spin–orbit coupling. The plasma frequency is Drude's, unscreened. All electrons are taken to have one mean free path λ, which isn't calculated. Correlations that make electrons heavier are left out."], "structure": {"cell": {"a": 4.417, "c": 10.225}, "sites": [["Sr", "2g", 0, 0.5, 0.251], ["Ni", "1a", 0, 0, 0], ["Ni", "1b", 0.5, 0.5, 0], ["Ni", "2g", 0, 0.5, 0.6189], ["Sn", "1c", 0.5, 0.5, 0.5], ["Sn", "2g", 0, 0.5, 0.8765], ["Ge", "1d", 0, 0, 0.5]], "relaxed_in": "r²SCAN", "starting_structure": "a calculated one from the Alexandria database"}, "values": {"plasma_frequency_eV": 4.4, "rms_fermi_velocity_1e5_m_per_s": 5.16, "resistivity_times_mean_free_path_1e-16_ohm_m2": 13.5, "lowest_plasma_frequency_eV": 2.96, "highest_plasma_frequency_eV": 4.97, "resistivity_times_mean_free_path_along_best_axis_1e-16_ohm_m2": 10.4, "resistivity_times_mean_free_path_along_worst_axis_1e-16_ohm_m2": 33.3}, "ground_state": {"method": "r²SCAN", "program": "dft", "energy_above_hull_meV_per_atom": 73, "magnetic_order": "none"}, "notes_on_the_results": {"notes": ["The plasma frequency is 4.97 eV in the ab plane and 2.96 along c, with a root mean square of 4.40. On their own k-mesh, these sums have 0.56 states per eV and atom at the Fermi level.", "The resistivity times λ is 10.4 × 10⁻¹⁶ Ω m² in the ab plane and 33.3 along c, with a harmonic mean of 13.5."]}, "run_times": {"this_property": ["r²SCAN single point with band energies (10 atoms, 256 k-points, bands at 50 k-points): 31 s on 4 vCPUs (AMD EPYC).", "r²SCAN single point with band energies, 4 runs (10 atoms, 256 k-points): from 15 s (bands at 115 k-points) to 34 s (bands at 320 k-points) on 16 vCPUs (AMD EPYC), summing to 1.8 min.", "BoltzTraP2, band interpolation and Boltzmann transport, 3 runs (10 atoms, 8 bands): from 6 s (50 irreducible k-points) to 7 s (115 irreducible k-points) on 4 vCPUs (Intel Xeon), summing to 19 s.", "Together these used 32 vCPU-minutes."]}}